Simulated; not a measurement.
{"formula": "Rb2SrPu2O7", "space_group": "I4/mmm", "property": "effective masses", "method": {"name": "r²SCAN without spin–orbit coupling or phonons, as the bare bands' conductivity masses, averaged over each edge's carriers at 300 K", "program": "The DFT code and BoltzTraP2 26.3.1"}, "notes": ["A carrier's mass is the harmonic mean over directions.", "The distance to the next band is the least at one k-point, among the states within 0.1 eV of the edge.", "The masses are averaged over magnetic domains.", "The moments are held in their order, which a real crystal may have lost at 300 K. Another order, even of nearly the same energy, can halve or double a heavy mass.", "Values are capped at 50 mₑ. A heavier mass is only rough, and the interpolation's noise can make it far too light.", "The calculated cell is nearly 2 copies of a smaller one. That folds the bands, so the next band can be the same one, brought from another wavevector.", "In reality an actinide's 5f bands are much changed by spin–orbit coupling and by correlation, which are left out, so the figures for any edge that is made of them are only a rough guide.", "The remaining notes are on the crystal's structure and ground state.", "A partly filled 5f shell has several states in r²SCAN, and a calculation can end in one that is up to 0.1 eV per atom above the lowest, with another gap and another ranking of the magnetic orders.", "r²SCAN puts the filled 5f levels of plutonium too high and the empty ones too low, so the real gap may be much wider than r²SCAN's, as it was by 1.5 to 2 eV in our tests of three dioxides.", "r²SCAN can choose the wrong magnetic order, or give one to a crystal that really has none."], "caution": "Some of these results are doubtful; see the notes after them.", "structure": {"cell": {"a": 4.32, "c": 22.43}, "sites": [["Rb", "4e", 0, 0, 0.191], ["Sr", "2a", 0, 0, 0], ["Pu", "4e", 0, 0, 0.4059], ["O", "2b", 0, 0, 0.5], ["O", "4e", 0, 0, 0.3179], ["O", "8g", 0, 0.5, 0.0828]], "relaxed_in": "r²SCAN", "starting_structure": "a calculated one from the Alexandria database"}, "values": {"electron_mass_mₑ": 7.6, "electron_masses_by_direction_mₑ": {"in the ab plane": 5.1, "along c": "over 50"}, "electron_density_of_states_mass_mₑ": 6.6, "effective_density_of_conduction_states_at_300_K_per_cm3": 4.3e+20, "distance_to_the_next_conduction_band_of_its_spin_eV": 0.07, "hole_mass_mₑ": 5.9, "hole_masses_by_direction_mₑ": {"in the ab plane": 4.0, "along c": "over 50"}, "hole_density_of_states_mass_mₑ": 13, "effective_density_of_valence_states_at_300_K_per_cm3": 1.2e+21, "distance_to_the_next_valence_band_of_its_spin_eV": 0.0}, "ground_state": {"method": "r²SCAN", "program": "dft", "energy_above_hull_meV_per_atom": 25, "magnetic_order": "antiferromagnetic"}, "notes_on_the_results": {"notes": ["Electrons: 5.08 mₑ in the ab plane and over 3800 along c, with a harmonic mean of 7.61. Their density-of-states mass, with all bands and valleys, is 6.63 mₑ. At the edge's own wavevector, the next band of its spin lies 0.20 eV higher. Among the states within 0.1 eV of the edge, that vertical distance falls to about 0.07 eV.", "Holes: 3.96 mₑ in the ab plane and 2900 along c, with a harmonic mean of 5.94. Their density-of-states mass, with all bands and valleys, is 13.3 mₑ. Two bands of one spin meet at the edge, to within 5 meV.", "The gap of these bands, 0.92 eV, is well under HSE06's, 2.33, so their edges may be other states than the real ones, or have other shapes.", "The remaining notes are on the crystal's structure and ground state.", "The ground state's moments on plutonium are the spins alone, without the orbital moments that spin–orbit coupling brings. The real moments on plutonium, and their order, may be quite different, or they may vanish.", "A distortion to a lower symmetry strains the crystal by up to 0.2% and shifts atoms by up to 0.03 Å, which is averaged out in the structure that is given."], "on_the_method": {"known_error": "We have no test on magnets or on bands as narrow as its electrons' and holes', whose masses depend strongly on the functional, and whose real carriers often hop as small polarons."}}, "run_times": {"this_property": ["r²SCAN single point with band energies, 6 runs (24 atoms, 120 k-points, spin-polarised): from 3.3 min (bands at 241 k-points) to 13 min (bands at 320 k-points) on 16 vCPUs, summing to 44 min.", "BoltzTraP2, band interpolation and Boltzmann transport (24 atoms, 20 bands, 376 irreducible k-points): 7 s on 4 vCPUs (AMD EPYC).", "Together these used 12 vCPU-hours."]}}